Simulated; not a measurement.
{"formula": "CuMnO2", "space_group": "C2/m", "property": "the thermal expansion, the Grüneisen parameter, and the volume and bulk modulus when warm", "method": {"name": "quasi-harmonic phonons, starting from the crystal as relaxed in r²SCAN+U (U = 1.7 eV on Mn)", "program": "The DFT code; the learned potential PET-OMat", "settings": {"functional": "PBEsol", "axes": false}, "run_in": "PBEsol", "by_quantity": ["bulk modulus: PBEsol, Reuss's bound at 300 K, on the crystal relaxed again in that", "Grüneisen parameter: PBEsol, quasi-harmonic to first order, at 300 K, on the crystal relaxed again in that", "heat capacity: PBEsol, quasi-harmonic to first order, at constant pressure, with the electrons' part, if any, at 300 K, on the crystal relaxed again in that", "linear thermal expansion: PBEsol, quasi-harmonic to first order, at 300 K, on the crystal relaxed again in that; a mean over directions", "mean linear thermal expansion: PBEsol, quasi-harmonic to first order, on the crystal relaxed again in that; a mean over directions"], "in_general": "Phonons at a few wavevectors are calculated with the crystal pulled and pushed, after relaxing it in the chosen functional. Grüneisen's relation gives the expansion, at the volume of 0 K. Further anharmonicity and magnetic disorder are left out. For 50 simple crystals at 300 K, PBEsol and r²SCAN were typically 5–10% off measurement, and one time in ten a quarter off (Adachi, 2009; Corruccini and Gniewek, 1961; others). The DFT code gives the forces and stresses. Our own scripts take the compliance and the phonons by finite differences, and sum over the modes. Learned potentials, on structures that they relaxed, usually guide the choice of wavevectors and swelling.", "caveats": ["Learned potentials only chose its wavevectors and screened its stability.", "This first-order formula was chosen here over the full quasi-harmonic one because it matched measured expansions better, and this crystal may have been among those compared."]}, "values": {"mean_linear_thermal_expansion_at_300_K_by_PBEsol_in_10⁻⁶/K": 8.0, "mean_linear_thermal_expansion_from_300_to_1000_K_by_PBEsol_in_10⁻⁶/K": 9.0, "mean_Grüneisen_parameter_at_300_K_by_PBEsol": 0.81, "thermal_pressure_coefficient_at_300_K_by_PBEsol_in_MPa/K": 2.37, "Reuss_bulk_modulus_at_300_K_by_PBEsol_in_GPa": "95.8 (and 101.6 at 0 K without vibrations)", "heat_capacity_at_constant_pressure_at_300_K_by_PBEsol_in_J/(K·mol_of_atoms)": 19.9, "volume_at_300_K_with_vibrations_by_PBEsol_in_Å³_per_atom": "11.26 (and 11.14 without them)", "mean_linear_thermal_expansion_at_300_K_in_the_full_quasi-harmonic_approximation_by_PBEsol_in_10⁻⁶/K": 8.4, "share_of_the_positive_part_of_the_expansion_at_300_K_that_modes_with_a_negative_Grüneisen_parameter_cancel_by_PBEsol_in_%": 0}, "structure": {"cell": {"a": 5.617, "b": 2.895, "c": 5.87, "beta": 103.99}, "sites": [["Cu", "2a", 0, 0, 0], ["Mn", "2d", 0, 0.5, 0.5], ["O", "4i", 0.0937, 0, 0.3197]], "relaxed_in": "r²SCAN+U (U = 1.7 eV on Mn)", "starting_structure": "a calculated one from the Materials Project"}, "notes_on_the_results": {"notes": ["Thermal expansion, quasi-harmonic to first order, in the DFT code with PBEsol, after relaxing the crystal again in that method, to 11.14 Å³ per atom. Its largest moment there is 3.03 μB, where r²SCAN+U gave 3.39. The phonons are frozen waves at 4 special wavevectors, in supercells of up to 16 atoms, with the crystal pulled and pushed by up to 0.8%. The wavevectors were chosen by the learned potential PET-OMat, which gives 8.9 × 10⁻⁶/K for the mean coefficient, on a structure that the potential relaxed and DFT didn't. In our tests such a set typically missed a denser one's mean coefficient by 1%, and one time in ten by 4%.", "At 300 K the mean linear coefficient is 8.0 × 10⁻⁶/K. The mean coefficient is 4.2 at 100 K, 6.9 at 200 K, 8.6 at 400 K, 8.9 at 500 K, 9.1 at 700 K, 9.3 at 1000 K and 9.4 at 1300 K, and averages 9.0 from 300 to 1000 K. The modes and the stiffness are kept as at 0 K, so a real crystal's coefficient usually rises further when hot.", "At 300 K the coefficient is the mean Grüneisen parameter, 0.81, times the heat capacity, 2.93 J/(K cm³), over three times the bulk modulus, 98.5 GPa by Reuss's bound, all at the volume that zero-point motion gives at 0 K. The first two multiply to the thermal pressure coefficient, by which the pressure rises at fixed volume: 2.37 MPa/K. The full quasi-harmonic approximation, which lets the crystal soften as it swells and here, as a simplification, takes each frequency as a straight line in the strain, gives 8.4 × 10⁻⁶/K, and in insulators tends to overshoot.", "The lowest third of the modes, at 112 cm⁻¹ on average and with 60% of their kinetic energy on Cu, have a Grüneisen parameter of 0.83, and add 3.4 × 10⁻⁶/K to the mean coefficient. For the middle third (290 cm⁻¹, 55% on O) those are 1.09 and 3.9, and for the highest (574 cm⁻¹, 86% on O) 0.35 and 0.8. In our test, a finer set of wavevectors typically moved such a parameter by under 0.1, but by up to 0.4, and a frequency by up to 6%. No mode at these wavevectors has a negative Grüneisen parameter.", "Zero-point motion changes the static crystal's volume by +0.54%, and warming to 300 K by a further +0.46%, which makes 11.26 Å³ per atom. That takes the bulk modulus from the static crystal's 101.6 GPa to 95.8. The heat capacity at 300 K is 19.7 J/(K·mol of atoms) at constant volume, and 19.9 at constant pressure.", "The calculated modes' frequencies follow, in cm⁻¹ at the volume of 0 K, with each one's Grüneisen parameter under an even pressure in brackets. At q = (3/4, 1/4, 0), which stands for 25.0% of the zone: 57 (0.78), 97 (0.43), 125 (0.87), 181 (2.03), 237 (0.58), 262 (1.66), 321 (1.25), 401 (0.58), 446 (0.25), 544 (0.20), 633 (0.38), 655 (0.65). At q = (3/4, 1/4, −1/2), which stands for 25.0% of the zone: 55 (1.52), 94 (0.39), 161 (1.46), 172 (1.35), 202 (1.55), 259 (1.62), 367 (0.62), 381 (0.74), 463 (0.18), 529 (0.31), 616 (0.60), 668 (0.47). At q = (1/4, 1/4, 0), which stands for 25.0% of the zone: 69 (0.96), 91 (0.20), 101 (0.28), 134 (1.46), 223 (1.74), 235 (0.55), 304 (1.00), 363 (0.49), 450 (0.29), 578 (0.06), 643 (0.47), 651 (0.58). At q = (1/4, 1/4, −1/2), which stands for 25.0% of the zone: 80 (0.04), 96 (0.11), 116 (1.48), 166 (0.04), 187 (2.09), 243 (1.08), 301 (0.84), 359 (0.63), 467 (0.22), 550 (0.17), 616 (0.50), 681 (0.52). Here q is in the reciprocal axes of the conventional cell.", "In DFT the crystal is stable at the wavevectors that were calculated, near the volume that zero-point motion gives it, and hasn't been tested elsewhere. It is stable throughout the zone in the learned potential PET-OMat, on a structure that the potential relaxed and DFT didn't. Left out are defects, melting and other changes of phase, and any anharmonicity beyond the modes' shift with strain. The spins keep their order at 0 K, so what its loss does to the volume, which makes Invar and other magnets shrink, is left out too."], "on_the_method": {"caveats": ["The wavevectors were chosen by the learned potential PET-OMat, which gives 8.9 × 10⁻⁶/K for the mean coefficient, on a structure that the potential relaxed and DFT didn't. In our tests such a set typically missed a denser one's mean coefficient by 1%, and one time in ten by 4%.", "For the middle third (290 cm⁻¹, 55% on O) those are 1.09 and 3.9, and for the highest (574 cm⁻¹, 86% on O) 0.35 and 0.8. In our test, a finer set of wavevectors typically moved such a parameter by under 0.1, but by up to 0.4, and a frequency by up to 6%."]}}, "run_times": {"this_calculation": ["PBEsol single point (8 atoms, 112 k-points, spin-polarised): 16 s on 4 vCPUs (AMD EPYC).", "PBEsol single point, 74 runs (spin-polarised): from 10 s (8 atoms, 480 k-points) to 3.6 min (16 atoms, 320 k-points) on 16 vCPUs, summing to 90 min.", "PBEsol relaxation (8 atoms, 216 k-points, spin-polarised, 9 steps): 74 s on 16 vCPUs (Intel Xeon).", "The learned potential PET-OMat, relaxation, and quasi-harmonic phonons in supercells (4-atom unit cell): 34 s on 4 vCPUs (Intel Xeon).", "Together these used 24 vCPU-hours."]}}